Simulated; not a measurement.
{"material": "amorphous Sn₄₃Ga₃₆Si₂₁ oxide", "family": "amorphous oxide semiconductors", "design": {"base": "Sn", "second": "Ga", "second_percent": 36, "third": "Si", "third_percent": 21, "fourth": null, "fourth_percent": 0}, "nominal_atomic_percent": {"Ga": 12.77, "O": 64.54, "Si": 7.45, "Sn": 15.25}, "method": "One cell of this glass, which learned potentials quenched from the melt and DFT then relaxed. One cell's values scatter about the glass's. Springs kept the hot anions from pairing. So fast a quench leaves more disorder than a real glass has, and the composition may really crystallise or unmix. VASP then calculated the cells in r²SCAN+rVV10 at one k-point, without spin. A cell counts as relaxed if no force is over 0.15 eV/Å. A learned potential proposes how the ions follow a strain or a field, and directions in which it slides are pinned. That can leave one cell's modulus a fifth too high. The moduli are Voigt's averages, an upper bound. Neighbours are counted within 1.32 times the cation's usual distance to its three nearest anions, and their means are over the cations. The mean bond length averages each kind of bond's median. The formation energy is from the elements' crystals and molecules, whose runs had their own cutoff and k-meshes, with no correction. The electrons' responses are plain r²SCAN's. The spectrum is of independent electrons on a finer mesh, with the empty bands raised by HSE06's shift. Tauc's line is fitted where α is 30,000 to 200,000 per cm, and no gap is given where it ends well below the cells' lowest transitions. The index is at 633 nm, from ε∞ in a finite field, with that spectrum's dispersion.", "check_against_measurements": {"summary": "Against measurements on dense films and bulk glasses of oxides and oxynitrides, this method's mean error, and its root-mean-square error in a change, were: density 1% low and 5% (45 cases); Young's modulus 18% low and 21% (29 cases); index 1% high and 3% (34 cases); dielectric constant κ 3% low and 37% (76 cases); Tauc gap 13% low and 23% (31 cases, and 1 with no value). Over amorphous materials of all sorts, they were 1% high and 2% for 50 bond lengths, and 1% high and 13% for 53 coordination numbers. No formation energy or thermal conductivity was compared.", "properties": {"density": {"bar": "met", "least_change_taken_as_resolved": "12%"}, "Young's modulus": {"bar": "missed, with an error in a change of 21% (23% among films), against a bar of 11% and 64% for predicting no change", "least_change_taken_as_resolved": "26%"}, "refractive index": {"bar": "missed, with an error in a change of 4.1% among films, against a bar of 3.5% and 19% for predicting no change", "least_change_taken_as_resolved": "7%"}, "dielectric constant κ": {"bar": "missed, with an error in a change of 37% (45% among films), against a bar of 15% and 90% for predicting no change", "least_change_taken_as_resolved": "57%"}, "mean bond length": {"bar": "missed, with an error in a change of 2.7% among films, against a bar of 2% and 22% for predicting no change", "least_change_taken_as_resolved": "4%"}, "mean coordination number": {"bar": "missed, with an error in a change of 13% (15% among films), against a bar of 10% and 69% for predicting no change", "least_change_taken_as_resolved": "17%"}}}, "atoms_in_the_cell": {"Ga": 12, "O": 62, "Si": 7, "Sn": 15}, "density_g_per_cm3": 5.315, "youngs_modulus_gpa": 103.353, "mean_coordination": 5.0, "mean_bond_length_angstrom": 1.933, "formation_energy_ev_per_atom": -2.052, "static_dielectric_constant": 11.151, "refractive_index": 1.915, "bulk_modulus_gpa": 87.865, "shear_modulus_gpa": 39.631, "electronic_dielectric_constant": 3.533, "hse06_gap_between_levels_at_gamma_ev": 2.859, "failures": [], "structure_from_the_learned_potential": {"cubic_cell_side_angstrom": 10.623, "positions_angstrom": {"Ga": [[8.015, 3.99, 0.344], [0.506, 9.552, 7.897], [5.995, 6.367, 4.004], [10.167, 3.843, 6.449], [1.647, 0.429, 1.757], [5.411, 5.345, 6.617], [1.603, 5.028, 2.223], [7.676, 2.96, 7.878], [7.269, 8.734, 1.749], [0.434, 6.644, 6.198], [7.672, 1.249, 1.161], [5.396, 4.114, 2.37]], "O": [[10.128, 6.264, 10.047], [0.41, 0.615, 0.28], [8.662, 5.253, 1.388], [6.181, 7.931, 0.527], [5.282, 7.993, 5.086], [7.009, 5.91, 5.872], [0.343, 6.404, 1.966], [4.994, 6.068, 9.957], [6.042, 1.033, 0.318], [5.903, 2.611, 5.213], [1.84, 5.843, 9.125], [0.565, 1.342, 2.905], [7.041, 1.93, 2.732], [0.362, 7.63, 7.801], [8.406, 3.305, 6.227], [1.018, 8.434, 10.054], [4.939, 5.948, 2.411], [7.527, 4.184, 9.213], [8.346, 10.185, 1.15], [7.495, 6.824, 8.35], [3.431, 3.649, 9.466], [5.604, 3.855, 7.613], [7.014, 0.056, 6.061], [4.091, 8.572, 9.781], [1.553, 3.661, 3.422], [7.101, 7.751, 3.348], [0.372, 2.389, 5.466], [2.308, 6.143, 3.546], [9.077, 1.653, 8.337], [0.638, 9.427, 2.128], [4.21, 2.769, 2.423], [8.43, 8.052, 6.164], [3.782, 1.125, 7.816], [0.612, 4.968, 5.458], [3.131, 3.25, 6.144], [2.988, 8.24, 1.776], [3.163, 0.303, 2.987], [1.295, 0.622, 8.464], [0.065, 7.959, 4.811], [2.333, 6.539, 6.228], [9.461, 5.737, 6.917], [2.055, 0.528, 5.475], [2.574, 9.199, 7.559], [3.15, 0.503, 0.462], [9.004, 7.871, 1.101], [0.606, 3.189, 7.93], [8.934, 2.408, 0.369], [4.541, 5.388, 5.025], [6.181, 3.835, 0.704], [9.479, 3.272, 3.611], [4.607, 10.577, 5.195], [9.996, 10.03, 6.47], [2.707, 8.859, 4.566], [6.4, 9.533, 8.43], [2.752, 5.274, 0.828], [8.625, 9.722, 4.159], [5.93, 9.999, 2.657], [4.806, 6.904, 7.509], [0.983, 3.604, 10.587], [6.604, 1.501, 8.115], [9.508, 9.663, 9.033], [6.763, 4.642, 3.509]], "Si": [[8.088, 6.614, 6.879], [0.725, 7.014, 9.284], [9.653, 6.402, 0.974], [9.469, 9.002, 5.297], [2.227, 4.537, 10.061], [0.309, 2.592, 3.826], [3.114, 10.464, 4.541]], "Sn": [[1.534, 7.935, 3.098], [4.815, 0.967, 1.848], [5.896, 7.766, 9.083], [6.573, 9.453, 4.499], [2.601, 4.811, 5.065], [3.64, 8.002, 6.286], [1.901, 1.897, 6.88], [10.077, 9.465, 0.402], [5.362, 1.331, 6.551], [5.355, 4.159, 9.551], [3.26, 10.303, 9.213], [10.574, 2.106, 9.641], [8.016, 10.53, 7.897], [4.292, 7.125, 0.927], [7.622, 3.026, 4.302]]}}, "structure_relaxed_by_dft": {"cubic_cell_side_angstrom": 10.594, "positions_angstrom": {"Ga": [[7.986, 4.021, 0.332], [0.509, 9.535, 7.872], [6.01, 6.356, 4.006], [10.131, 3.851, 6.444], [1.642, 0.42, 1.772], [5.382, 5.291, 6.596], [1.587, 4.959, 2.184], [7.67, 2.944, 7.868], [7.251, 8.706, 1.74], [0.437, 6.63, 6.155], [7.624, 1.267, 1.121], [5.372, 4.118, 2.386]], "O": [[10.099, 6.263, 10.013], [0.397, 0.639, 0.304], [8.637, 5.255, 1.406], [6.175, 7.884, 0.514], [5.281, 7.977, 5.075], [6.989, 5.881, 5.869], [0.362, 6.378, 1.948], [4.974, 6.012, 9.912], [5.976, 1.065, 0.284], [5.854, 2.626, 5.183], [1.84, 5.835, 9.084], [0.551, 1.272, 2.961], [6.984, 1.895, 2.727], [0.364, 7.617, 7.76], [8.37, 3.296, 6.202], [1.025, 8.439, 10.004], [4.952, 5.955, 2.409], [7.501, 4.207, 9.169], [8.298, 10.172, 1.105], [7.512, 6.833, 8.344], [3.388, 3.6, 9.437], [5.559, 3.793, 7.594], [7.017, 0.11, 6.019], [4.081, 8.539, 9.751], [1.547, 3.605, 3.406], [7.117, 7.736, 3.349], [0.362, 2.376, 5.488], [2.32, 6.09, 3.499], [9.074, 1.648, 8.311], [0.647, 9.378, 2.105], [4.162, 2.785, 2.398], [8.409, 8.025, 6.117], [3.774, 1.129, 7.822], [0.605, 4.951, 5.407], [3.122, 3.254, 6.153], [3.015, 8.23, 1.779], [3.157, 0.318, 3.005], [1.29, 0.629, 8.464], [0.077, 7.944, 4.776], [2.337, 6.517, 6.195], [9.444, 5.715, 6.908], [2.048, 0.522, 5.501], [2.574, 9.179, 7.539], [3.134, 0.506, 0.47], [8.985, 7.862, 1.116], [0.611, 3.214, 7.946], [8.902, 2.428, 0.355], [4.534, 5.354, 4.99], [6.163, 3.816, 0.715], [9.445, 3.24, 3.603], [4.594, 10.541, 5.219], [9.953, 10.009, 6.45], [2.7, 8.829, 4.558], [6.377, 9.48, 8.342], [2.774, 5.28, 0.814], [8.608, 9.724, 4.121], [5.893, 9.959, 2.641], [4.803, 6.868, 7.486], [0.967, 3.636, 0.017], [6.589, 1.484, 8.117], [9.474, 9.632, 9.01], [6.776, 4.629, 3.499]], "Si": [[8.071, 6.598, 6.864], [0.727, 7.01, 9.245], [9.631, 6.394, 0.977], [9.45, 8.989, 5.255], [2.22, 4.537, 10.03], [0.299, 2.553, 3.84], [3.102, 10.435, 4.554]], "Sn": [[1.553, 7.892, 3.076], [4.796, 0.979, 1.857], [5.884, 7.728, 9.056], [6.562, 9.439, 4.484], [2.596, 4.788, 5.033], [3.641, 7.981, 6.276], [1.894, 1.902, 6.89], [10.046, 9.454, 0.401], [5.338, 1.36, 6.548], [5.317, 4.092, 9.536], [3.249, 10.272, 9.202], [10.545, 2.121, 9.636], [8.002, 10.495, 7.854], [4.279, 7.082, 0.91], [7.594, 2.996, 4.288]]}}, "run_times": ["melt and quench on the learned potential PET-MAD-S 1.6 (with VASP's single points, to correct its pressure), 6 runs (96 to 101 atoms): 2,018 to 4,549 s each on 16 vCPUs (AMD EPYC, Intel Xeon).", "r²SCAN+rVV10 relaxation in VASP, 6 runs (96 to 101 atoms): 611 to 2,996 s each on 16 vCPUs (AMD EPYC, Intel Xeon).", "r²SCAN response to a field in VASP, 4 runs (96 to 101 atoms): 1,898 to 2,483 s each on 16 vCPUs (AMD EPYC).", "r²SCAN+rVV10 force constants in VASP, 4 runs (96 to 101 atoms): 1,352 to 1,745 s each on 16 vCPUs (AMD EPYC, Intel Xeon).", "r²SCAN+rVV10 elastic constants in VASP, 6 runs (96 to 101 atoms): 1,845 to 2,884 s each on 16 vCPUs (AMD EPYC, Intel Xeon).", "HSE06 levels in VASP, 4 runs (96 to 101 atoms): 262 to 314 s each on 16 vCPUs (AMD EPYC, Intel Xeon).", "r²SCAN optical spectrum in VASP, 4 runs (96 to 101 atoms): 1,517 to 2,414 s each on 16 vCPUs (AMD EPYC, Intel Xeon)."]}